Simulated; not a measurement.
{"formula": "Rb4InU3O12", "space_group": "I4/mmm", "property": "magnetic ground state among collinear orders", "method": {"name": "r²SCAN+U (U = 1 eV on uranium)", "program": "dft", "known_error": "On oxides and halides of Ce and uranium we have tested it on only two measured magnets, which are too few to give its error."}, "notes": ["The moments are spins alone, and a site's is that within a sphere whose radius is about 0.4 of its atom's shortest bond.", "A label such as U1 counts that element's sites, in the structure's order.", "The values with spin–orbit coupling rest on a further run, with no atom moved and the spins started along c. All the others leave it out. A small change in an actinide's spin doesn't show that the coupling matters little.", "The moments on uranium are the spins alone, without the orbital moment, which opposes the spin and is usually as large or larger. The real moments on uranium, and their order, may be quite different, or they may vanish.", "In our tests on UO₂, CeO₂ and CeF₃, the gap in r²SCAN+U was about 1 to 3 eV too narrow (against the measured gaps in Chen and Kaltsoyannis, J. Phys. Chem. C 126, 11426, 2022; Lukens et al., Chemical Science, 2023; and Itoh et al., Journal of Luminescence, 2009).", "With spin–orbit coupling a gap in r²SCAN+U is usually too narrow, so it needn't be nearer the real one than the gap without.", "With a U, an order of the f orbitals can distort a crystal far more than it really does."], "caution": "Some of these results are doubtful; see the notes after them.", "values": {"magnetic_order": "ferromagnetic", "kind_of_order_is_decided_in_this_method": false, "net_moment_μB_per_formula_unit": 1.0, "magnetisation_T": 0.037, "site_moments_μB": {"U1": 0.89}, "with_spin_orbit": {"sizes_of_spin_moments_μB": {"U": {"from": 0.01, "to": 0.83}}, "net_spin_moment_μB_per_formula_unit": 0.94}, "without_it_on_the_same_k_points": {"sizes_of_spin_moments_μB": {"U": {"from": 0.01, "to": 0.89}}, "net_spin_moment_μB_per_formula_unit": 1.0}, "list_of_orders": [{"order": "parallel spins", "energy_meV_per_magnetic_atom": 0}, {"order": "spins opposed in all of the U1–U1 pairs at 7.43 Å", "energy_meV_per_magnetic_atom": 1.1}, {"order": "spins opposed in half of the U1–U1 pairs at 7.43 Å", "energy_meV_per_magnetic_atom": 1.1}, {"order": "no moments", "energy_meV_per_magnetic_atom": 868}]}, "structure": {"cell": {"a": 8.597, "c": 8.556}, "sites": [["Rb", "8f", 0.25, 0.25, 0.25], ["In", "2a", 0, 0, 0], ["U", "2b", 0, 0, 0.5], ["U", "4c", 0, 0.5, 0], ["O", "4d", 0, 0.5, 0.25], ["O", "4e", 0, 0, 0.2557], ["O", "8i", 0.265, 0, 0], ["O", "8j", 0.2444, 0.5, 0]], "relaxed_in": "r²SCAN+U (U = 1 eV on uranium)", "starting_structure": "a calculated one from the Alexandria database"}, "ground_state": {"method": "r²SCAN+U", "program": "dft", "energy_above_hull_meV_per_atom": 25}, "notes_on_the_results": {"notes": ["By their coarse meshes of k-points, the list's energies can be several meV off.", "The crystal's structure is within 0.1 Å of space group Im-3m.", "The crystal's relaxation began in space group Im-3m with 20 atoms in the primitive cell, and didn't keep that symmetry.", "The magnetic order is undecided, since the lowest states are too close to rank with confidence. One of them has opposed spins and no net moment, and the values are for another. The spins lie 7.4 Å or more apart and hardly couple, so they would be paramagnetic at all but the lowest temperatures.", "No state is clearly lower than this one, of those found from four collinear starts. The list's distances and energies, per magnetic atom, are from rougher runs with fewer k-points, on the structure relaxed from parallel spins. With the full k-points, and relaxed only where that promised a gain, the best other state lies 0.1 meV per magnetic atom lower. That is so slight that parallel spins are shown by convention. In the list, the state at +868 is a metal. The atoms that count as magnetic here are 1/3 of the U.", "The electrons with a U may settle in several states, and this is the lowest that a search found in this cell. The orbitals with a U have less symmetry than the starting structure, and the atoms were free to follow. A run that starts from free atoms' orbitals, with high parallel spins, ends instead in a metal with moments of 0.3 μB. That lies 10 meV per atom above the lowest state that a search of the orbitals finds, with both on a starting guess that a learned potential had relaxed and DFT hadn't."]}}